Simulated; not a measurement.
{"formula": "Li2YPuF8", "space_group": "I-4", "property": "refractive index and optical absorption", "method": {"name": "r²SCAN by independent particles, moved to HSE06's gap, without excitons, local fields, phonons or spin–orbit coupling", "program": "dft", "known_error": "In our test on PbTe, whose gap spin–orbit coupling nearly closes, this method falsely made it a solar cell of 28% efficiency."}, "notes": ["Spin–orbit coupling, which is left out, splits a partly filled f shell, and may change the gap and this spectrum markedly.", "The onsets share the error of HSE06's gap. We have no test on such magnets, and in our tests on four magnetic dioxides of actinides HSE06 missed the measured gap by 0.3 eV on average.", "Coordinates of k are in the reciprocal axes of the conventional cell.", "The remaining notes are on the crystal's structure and ground state.", "A partly filled 5f shell has several states in r²SCAN, and a calculation can end in one that is up to 0.1 eV per atom above the lowest, with another gap and another ranking of the magnetic orders.", "r²SCAN puts the filled 5f levels of plutonium too high and the empty ones too low, so the real gap may be much wider than r²SCAN's, as it was by 1.5 to 2 eV in our tests of three dioxides.", "The ground state's two gaps alone don't show whether spin–orbit coupling has inverted the bands.", "With spin–orbit coupling a gap in r²SCAN is usually too narrow, unless the bands are inverted, so it needn't be nearer the real one than the gap without.", "r²SCAN can choose the wrong magnetic order, or give one to a crystal that really has none."], "caution": "Some of these results are doubtful; see the notes after them.", "structure": {"cell": {"a": 5.216, "c": 11.074}, "sites": [["Li", "2a", 0, 0, 0], ["Li", "2c", 0, 0.5, 0.25], ["Y", "2b", 0, 0, 0.5], ["Pu", "2d", 0, 0.5, 0.75], ["F", "8g", 0.153, 0.224, 0.336], ["F", "8g", 0.1703, 0.725, 0.9222]], "relaxed_in": "r²SCAN", "starting_structure": "a calculated one from the Alexandria database"}, "values": {"refractive_index_at_long_wavelengths": 1.5, "electronic_permittivity": 2.25, "refractive_index_at_589_nm": 1.51, "refractive_index_at_589_nm_by_polarisation": {"across c": 1.5, "along c": 1.52}, "birefringence_at_long_wavelengths": 0.02, "birefringence_at_589_nm": 0.021, "abbe_number": 91, "onset_of_direct_absorption_at_1_per_μm_eV": 4.25, "onset_above_band_gap_eV": 0.54, "onset_of_direct_absorption_at_10_per_μm_eV": 7.73, "direct_absorption_at_589_nm_per_μm": 0, "efficiency_of_an_ideal_solar_cell_0.5_μm_thick_by_direct_absorption_percent": 0.1}, "ground_state": {"method": "r²SCAN", "program": "dft", "energy_above_hull_meV_per_atom": 26, "magnetic_order": "ferromagnetic", "kind_of_order_is_decided_in_this_method": false}, "notes_on_the_results": {"notes": ["Spin–orbit coupling takes much of r²SCAN's gap, so this spectrum, which lacks it, may be far from the real one.", "Every transition is moved up by 2.70 eV, which makes the least direct gap 3.71 eV, as in HSE06. That is also its band gap.", "The transition across r²SCAN's least direct gap, at the zone-boundary point k = (0.5, 0, 0.5), is forbidden or nearly so: its Kane energy 2|p|²/m is under 0.01 eV. No transition at that point up to 3.0 eV higher has a mean Kane energy of 1 eV.", "Direct absorption that is under 1 per μm, but can still matter in a thick piece, begins at the least direct gap of 3.71 eV.", "Some polarisation reaches 1 per μm at 3.85 eV, and each has done so by 6.58 eV. But they don't all reach it at once until 6.99 eV. By axis, it is first reached at 3.87 eV across c and 4.22 eV along c.", "Up to 11 eV, the mean ε₂, smoothed by 0.1 eV, has peaks of 0.28 at 6.9 eV and 0.55 at 7.9 eV.", "The shift exceeds the gap that it corrects, so the strength of the absorption near the edge is uncertain. Where that absorption is strong, the index is uncertain too, even at long wavelengths. In a magnet one shift for all transitions is crude, and those within an ion's own shell, which colour many such crystals, are missing. Its magnetic order, with its orbitals, has less symmetry than the given structure, and so adds to any difference between polarisations. Domains, or warmth, would average that part out. With Pu, spin–orbit coupling could lower the edge by anything from almost nothing to about 1.2 eV, and no value from this spectrum is corrected for that. If p, d or f levels of Pu form a band edge, spin–orbit coupling mixes them, which can brighten a weak or forbidden transition, though not one that parity forbids, and can shrink the spread between polarisations. r²SCAN misplaces the f levels of Pu, so the transitions from or to them are unreliable.", "The remaining notes are on the crystal's structure and ground state.", "The ground state's moments on plutonium are the spins alone, without the orbital moments that spin–orbit coupling brings. The real moments on plutonium, and their order, may be quite different, or they may vanish.", "The magnetic order is undecided, since the lowest states are too close to rank with confidence.", "A distortion to a lower symmetry strains the crystal by up to 0.5% and shifts atoms by up to 0.04 Å, which is averaged out in the structure that is given."]}, "run_times": {"this_property": ["HSE06 single point with band energies, 2 runs (12 atoms, 48 k-points, bands at 5 k-points, spin-polarised): 2.4 to 2.7 min each on 16 vCPUs (AMD EPYC).", "PBEsol+U single point, 2 runs (12 atoms, 16 k-points, spin-polarised): 13 to 32 s each on 4 vCPUs (Intel Xeon).", "PBEsol+U search for the lowest filling of the orbitals (12 atoms, 16 k-points, spin-polarised, light settings): 53 s on 4 vCPUs (Intel Xeon).", "r²SCAN single point with independent-particle optics, 2 runs (12 atoms, 245 k-points, spin-polarised): 38 s (1 k-point for the optics, 33 empty bands) and 4.3 min (52 empty bands, k·p interpolation between the k-points) on 16 vCPUs (AMD EPYC).", "Together these used 2.8 vCPU-hours."]}}